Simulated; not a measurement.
{"formula": "Ba2ZnSn7", "space_group": "P-4m2", "property": "Mössbauer parameters", "of": {"nucleus": "119Sn"}, "method": {"name": "r²SCAN", "program": "dft", "known_error": "In our tests its isomer shifts missed 27 measured ones by 0.12 mm/s on average, and its splittings were typically a quarter off, and too large for tin(II)."}, "notes": ["The parameters are for atoms at rest. Velocities are for the γ ray of 23.87 keV. The splitting has the sign of eQVzz, for the excited level's tabulated quadrupole moment Q of −132 mb (Stone, IAEA, INDC(NDS)-0833, 2021). A site's number counts its element's sites in the structure's order.", "The isomer shift is against CaSnO₃ or SnO₂, from the density at the nucleus by a straight line that is fitted to the measured shifts of 27 sites. How well it ranks similar crystals hasn't been tested.", "Spin–orbit coupling is left out, which can move the gradients at and beside Sn. In our tests it moved some heavy elements' by next to nothing, and Bi's in Bi₂Se₃ by over half.", "The remaining notes are on the crystal's structure and ground state.", "r²SCAN puts grey tin, the reference for Sn, about 0.1 eV per atom too far below white tin, the metal (against the real difference in Mehl et al., arXiv:2010.07168). So a metal's formation energy can be about 0.1 eV too high for each Sn atom, as our fit to measured intermetallics also finds, with a wide scatter. That changes its energy above the hull only where elemental Sn is a competing phase."], "caution": "The crystal's structure or ground state is in some doubt; see the notes after the results.", "structure": {"cell": {"a": 5.468, "c": 10.48}, "sites": [["Ba", "2g", 0, 0.5, 0.2434], ["Zn", "1a", 0, 0, 0], ["Sn", "1b", 0.5, 0.5, 0], ["Sn", "1c", 0.5, 0.5, 0.5], ["Sn", "1d", 0, 0, 0.5], ["Sn", "2g", 0, 0.5, 0.6136], ["Sn", "2g", 0, 0.5, 0.8904]], "relaxed_in": "r²SCAN", "starting_structure": "a calculated one from the Alexandria database"}, "values": {"sites": {"Sn1": {"isomer_shift_mm_per_s": 2.43, "quadrupole_splitting_mm_per_s": 1.44, "Vzz_1e21_V_per_m2": -17.4, "asymmetry": 0, "Vzz_axis": "along c"}, "Sn2": {"isomer_shift_mm_per_s": 2.45, "quadrupole_splitting_mm_per_s": 1.37, "Vzz_1e21_V_per_m2": -16.5, "asymmetry": 0, "Vzz_axis": "along c"}, "Sn3": {"isomer_shift_mm_per_s": 2.44, "quadrupole_splitting_mm_per_s": 1.31, "Vzz_1e21_V_per_m2": -15.8, "asymmetry": 0, "Vzz_axis": "along c"}, "Sn4": {"isomer_shift_mm_per_s": 2.15, "quadrupole_splitting_mm_per_s": 0.35, "Vzz_1e21_V_per_m2": -4.26, "asymmetry": 0.06, "Vzz_axis": "along c (towards a neighbouring Sn)"}, "Sn5": {"isomer_shift_mm_per_s": 2.13, "quadrupole_splitting_mm_per_s": 0.69, "Vzz_1e21_V_per_m2": -7.96, "asymmetry": 0.55, "Vzz_axis": "at right angles to c"}}, "mean_isomer_shift_mm_per_s": 2.27}, "ground_state": {"method": "r²SCAN", "program": "dft", "energy_above_hull_meV_per_atom": 112, "magnetic_order": "none"}, "notes_on_the_results": {"notes": ["By Löwdin's projections, Sn1's valence shell holds 1.48 s and 2.67 p electrons, of which the p orbital along the axis of Vzz holds 1.06 electrons, and the two across it 0.81 each on average; Sn2's valence shell holds 1.51 s and 2.62 p electrons, of which the p orbital along the axis of Vzz holds 1.06 electrons, and the two across it 0.78 each on average; Sn3's valence shell holds 1.51 s and 2.64 p electrons, of which the p orbital along the axis of Vzz holds 1.06 electrons, and the two across it 0.79 each on average. These counts move charge from anions to cations, so they compare only between sites with like neighbours, and to about 0.03 electron. In our tests such counts followed large changes of a gradient, but not always those of about 10%. In a few test crystals an s electron was worth about +3.6 mm/s of shift, and a p electron −0.4.", "The remaining notes are on the crystal's structure and ground state.", "The crystal's relaxation moved far from the starting structure."]}, "run_times": {"this_property": ["r²SCAN single point with electric field gradients, 2 runs (10 atoms): 13 s (576 k-points) and 34 s (1,280 k-points) on 16 vCPUs (Intel Xeon).", "r²SCAN single point (10 atoms, 294 k-points): 62 s on 4 vCPUs (Intel Xeon).", "Together these used 17 vCPU-minutes."]}}